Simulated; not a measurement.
{"series": "Ir(EtCp)* → Ir* + (EtCp)* (EtCp is ethylcyclopentadienyl, C7H9), on the clean faces of conductors", "what_changes": "the face", "about": "These values are gathered from the members' own records, and the series may have further members that aren't given here. A pair of members is compared in the methods that have both. The methods disagree on it if two put it in opposite orders, each by more than any stated margin, and it's otherwise too close to tell if one is within that margin. Signs are counted likewise. A percentage is null where the mean size is within the margin. Agreement between methods doesn't show that they're right.", "quantities": [{"quantity": "the reaction's energy, in eV", "methods_and_checks": ["Plane-wave PAW DFT. rev-vdW-DF2 made the structures and vibrations, from starts that learned potentials proposed, and r²SCAN+rVV10, optB88-vdW and RPBE are single points on those structures. optB88-vdW is close kin to rev-vdW-DF2, so their agreement shows little, and RPBE has no dispersion, so it binds large fragments too weakly. A star marks what is adsorbed. Each fragment is alone in its cell on a clean face, where a film that grows is crowded and rough. Energies are electronic, with no zero-point energy unless they say so. Against 9 binding energies of H, O and small molecules on Ru, Rh and Ir, derived from measurements, the mean absolute error was 0.33 eV (29% of the mean size) in rev-vdW-DF2, 0.49 (43%) in r²SCAN+rVV10, 0.33 (29%) in optB88-vdW and 0.29 (25%) in RPBE. In rev-vdW-DF2, all of them were too strong. RPBE's error is mostly that of NH₃ and two alkanes, which it binds too weakly or not at all. In rev-vdW-DF2, 7 differences between them of over 0.2 eV (0.61 on average) were 25% off, and 100% had the right sign. So rev-vdW-DF2 missed our pass mark (0.2 eV and 25%, with differences under 50% off and 85% right in sign). Trends between faces are barely tested. No measured case had a halogen, a precursor or a large ligand, or was on Mo or a compound. In all 26 whole reactions that were checked against tabulated enthalpies (of metal halides, carbonyls and RuO₄), all four methods put the way from the gaseous precursor to the film too far uphill, by a mean 1.6 to 1.9 eV a molecule (47% to 57% of the mean size). Their spread doesn't show this error, and how it's shared among the steps is unknown."], "members": [{"member": "Ir(100)", "rev-vdW-DF2": -0.03, "r²SCAN+rVV10": 0.0, "optB88-vdW": 0.02, "RPBE": 0.51}, {"member": "Ir(111)", "rev-vdW-DF2": 0.68, "r²SCAN+rVV10": 0.68, "optB88-vdW": 0.77, "RPBE": 1.47}, {"member": "Ir(211)", "note": "Ir(EtCp)* has a ring that lies on the slab, and holds its Ir by only one carbon, so it's well on the way to splitting.", "rev-vdW-DF2": 0.04, "r²SCAN+rVV10": 0.07, "optB88-vdW": 0.04, "RPBE": 0.04}, {"member": "IrAl(110)", "rev-vdW-DF2": 1.04, "r²SCAN+rVV10": 1.19, "optB88-vdW": 1.06, "RPBE": 1.42}, {"member": "IrSi(011)", "rev-vdW-DF2": 1.34, "r²SCAN+rVV10": 1.65, "optB88-vdW": 1.2, "RPBE": 1.75}], "agreement": {"margin": 0.05, "all methods but RPBE": {"on_each_member's_sign": {"agree": 3, "disagree": 0, "too_close_to_tell": 2}, "on_each_pair's_order": {"agree": 9, "disagree": 0, "too_close_to_tell": 1}}, "all methods": {"on_each_member's_sign": {"agree": 3, "disagree": 0, "too_close_to_tell": 2}, "on_each_pair's_order": {"agree": 8, "disagree": 1, "too_close_to_tell": 1}}, "r²SCAN+rVV10 against rev-vdW-DF2": {"on_each_member's_sign": {"agree": 3, "disagree": 0, "too_close_to_tell": 2}, "on_each_pair's_order": {"agree": 10, "disagree": 0}, "mean_difference": 0.104, "mean_absolute_difference_as_percent_of_the_mean_size": 16.6, "mean_absolute_difference_in_changes_between_members_as_percent_of_their_mean_size": 19.8}, "optB88-vdW against rev-vdW-DF2": {"on_each_member's_sign": {"agree": 3, "disagree": 0, "too_close_to_tell": 2}, "on_each_pair's_order": {"agree": 9, "disagree": 0, "too_close_to_tell": 1}, "mean_difference": 0.004, "mean_absolute_difference_as_percent_of_the_mean_size": 9.6, "mean_absolute_difference_in_changes_between_members_as_percent_of_their_mean_size": 13.6}, "RPBE against rev-vdW-DF2": {"on_each_member's_sign": {"agree": 3, "disagree": 0, "too_close_to_tell": 2}, "on_each_pair's_order": {"agree": 8, "disagree": 1, "too_close_to_tell": 1}, "mean_difference": 0.424, "mean_absolute_difference_as_percent_of_the_mean_size": 67.7, "mean_absolute_difference_in_changes_between_members_as_percent_of_their_mean_size": 46.5}}}, {"quantity": "the barrier, as the rise from the reactants to the highest of them, the top and the products, in eV", "methods_and_checks": ["Plane-wave PAW DFT. rev-vdW-DF2 made the structures and vibrations, from starts that learned potentials proposed, and r²SCAN+rVV10, optB88-vdW and RPBE are single points on those structures. optB88-vdW is close kin to rev-vdW-DF2, so their agreement shows little, and RPBE has no dispersion, so it binds large fragments too weakly. A star marks what is adsorbed. Each fragment is alone in its cell on a clean face, where a film that grows is crowded and rough. Energies are electronic, with no zero-point energy unless they say so. Against 15 barriers of small molecules on Ru, Rh, Ir and NiAl, derived from measurements (three are those of functionals that match molecular beams, one of them RPBE), the mean absolute error was 0.41 eV (46% of the mean size) in rev-vdW-DF2, 0.50 (55%) in r²SCAN+rVV10, 0.35 (39%) in optB88-vdW and 0.16 (18%) in RPBE. On average rev-vdW-DF2 put the 7 from the gas 0.56 eV (77%) too low, the 5 splittings on the surface 0.29 eV (31%) too low and the 3 recombinations 0.28 eV (22%) too high. In rev-vdW-DF2, 29 differences between them of over 0.2 eV (0.87 on average) were 58% off, and 86% had the right sign. So rev-vdW-DF2 missed our pass mark (0.2 eV and 25%, with differences under 50% off and 85% right in sign). RPBE met it. Trends between faces are barely tested. No measured case had a halogen, a precursor or a large ligand, or was on Mo or a silicide. In all 26 whole reactions that were checked against tabulated enthalpies (of metal halides, carbonyls and RuO₄), all four methods put the way from the gaseous precursor to the film too far uphill, by a mean 1.6 to 1.9 eV a molecule (47% to 57% of the mean size). Their spread doesn't show this error, and how it's shared among the steps is unknown."], "members": [{"member": "Ir(100)", "note": "The reactants are still whole on both sides of this saddle, so it only changes how they're bound. ", "rev-vdW-DF2": 1.56, "r²SCAN+rVV10": 1.7, "optB88-vdW": 1.47, "RPBE": 1.88}, {"member": "Ir(111)", "note": "On a rigid slab the saddle has no imaginary mode, so its lowest one is left out of the rates.", "r²SCAN+rVV10": 1.77, "optB88-vdW": 1.87, "RPBE": 2.63}, {"member": "Ir(211)", "note": "Ir(EtCp)* has a ring that lies on the slab, and holds its Ir by only one carbon, so it's well on the way to splitting. On a rigid slab the saddle has no imaginary mode, so its lowest one is left out of the rates. ", "rev-vdW-DF2": 1.46, "r²SCAN+rVV10": 1.49, "optB88-vdW": 1.46, "RPBE": 1.46}, {"member": "IrAl(110)", "r²SCAN+rVV10": 2.34, "optB88-vdW": 2.26, "RPBE": 2.79}, {"member": "IrSi(011)", "note": "The reactants are still whole on both sides of this saddle, so it only changes how they're bound.", "r²SCAN+rVV10": 3.17, "optB88-vdW": 2.47, "RPBE": 2.88}]}]}